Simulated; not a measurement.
{"formula": "PtSnSb", "space_group": "P2/m", "property": "Bader charges", "method": {"name": "r²SCAN, with Bader's analysis of the density", "program": "our DFT code", "known_error": "In our tests on over 100 crystals, our DFT code's and VASP's mean charges of an element differed by 0.01 e in the median, and by about 0.3 e at most, in perchlorates, where our DFT code's match a calculation with all the electrons."}, "notes": ["Sites are numbered by element in the order of the structure's list, and are given only where an element's atoms differ by 0.05 e or more.", "A Bader charge is not an oxidation state: in a salt it's usually smaller, and in an alloy it also counts how the atoms share the space.", "Our own script averages the atoms' charges, and gives any maximum of the density on a bond between two like atoms of a non-metal or metalloid to those atoms.", "Electrons between the atoms, as in an electride, count as an atom's unless the density has a maximum there.", "The values leave out spin–orbit coupling."], "values": {"mean_charges_e": {"Pt": -1.06, "Sn": 0.61, "Sb": 0.45}, "charges_of_unlike_sites_e": {"Pt1": -1.01, "Pt2": -1.11}, "mean_basin_volumes_Å3": {"Pt": 24.2, "Sn": 22.9, "Sb": 24.1}}, "structure": {"cell": {"a": 5.43, "b": 3.938, "c": 6.654, "beta": 91.63}, "sites": [["Pt", "1a", 0, 0, 0], ["Pt", "1h", 0.5, 0.5, 0.5], ["Sn", "2m", 0.2091, 0, 0.6381], ["Sb", "2n", 0.2947, 0.5, 0.1335]], "relaxed_in": "r²SCAN", "starting_structure": "a calculated one from the Materials Project"}, "ground_state": {"method": "r²SCAN", "program": "our DFT code", "energy_above_hull_meV_per_atom": 22, "magnetic_order": "none"}, "notes_on_the_results": {"notes": ["The remaining notes are on the crystal's structure and ground state.", "The crystal lies 22 meV per atom above another structure of this formula, one from Alexandria in space group P2_1/c."]}, "run_times": {"this_property": ["Our DFT code, r²SCAN single point with Bader charges (6 atoms, 630 k-points): 49 s on 4 vCPUs (Intel Xeon)."]}}